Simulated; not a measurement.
{"material": "amorphous SiO₂/largely crystalline HfO₂ with an oxide layer of 75% Zr and 25% Pr", "family": "dipole layers between amorphous silica and largely crystalline hafnia", "design": {"dopant": "Pr", "codopant": "Zr", "share": 75}, "added_cations_1e14_per_cm2": {"Pr": 1.81, "Zr": 5.44}, "method": "Learned potentials made this structure. NEP89 quenched the two films, and PET-MAD relaxed them, and then, with every mass set to 25 u, melted the middle of the stack at 5000 K, held it at 3200 K for 4.5 ps, cooled it to 1400 K in 9 ps and then to 100 K, and relaxed it. r²SCAN in our DFT code at 500 eV (PAW, Γ point, dipole correction) then relaxed it for up to 12 steps, towards 0.12 eV/Å. Atoms tagged 0 stayed where the potentials put them, and those tagged 2 moved as one body. The undoped stacks' and crystalline oxides' values were calculated beforehand in our DFT code, with the same PAW files. A threshold shift is the vacuum step of a blank, which is the same stack with a layer of HfO₂, less this stack's. The learned potential is poor for open 4f shells, so it melted La in place of Pr, and only the DFT relaxation tells the two apart. There Pr is trivalent, with its 4f electrons held in the core, so their levels are left out of the gap.", "check_against_measurements": "This method missed its check: for six elements, differences between mean shifts were 0.32 V off, where 0.25 was allowed and predicting no change gives 0.44. That supports a large change's direction, and not its size. The other quantities are unchecked. No measured shift was compared for Pr. No measured shift was compared for Zr.", "limits": "There is no silicon channel, gate metal or fixed charge, and the layer was put at the interface by hand. The potentials have no explicit long-range electrostatics. PET-MAD's energies favour large dipoles more than r²SCAN's do, so it probably exaggerates differences between layers. The slab's free faces can set its gap. The melt's height is fixed by an assumed volume for each oxide, which the added thickness mostly repeats.", "note": "This is one small glass. Its step scatters from glass to glass by 0.6 to 1.2 V, depending on the layer, so only the mean of many is a prediction. A state's shares are as our DFT code divides it among the atoms, and another division would give other shares.", "caution": "Some of these results are doubtful; see the notes after them.", "zero_of_the_shifts": "The blank only adds HfO₂ to HfO₂, which should shift nothing, yet its vacuum step lies 0.26 ± 0.05 V from that of the stack with no layer, for an unknown cause. So the zero of these shifts is unsure by about that much, and those from the blank were mostly more negative than the measured ones.", "threshold_shift_of_all_cells_V": {"mean": -0.261, "standard_error": 0.068, "cells": 128, "mean_from_the_stack_with_no_layer": 0.004}, "r2SCAN": {"vacuum_step_hafnia_less_silica_eV": -1.197, "slab_gap_eV": 4.043, "highest_filled_state_shares": {"Si": 0.0, "O": 0.96, "Hf": 0.04, "Pr": 0.0, "Zr": 0.0}, "lowest_empty_state_shares": {"Si": 0.01, "O": 0.37, "Hf": 0.04, "Pr": 0.02, "Zr": 0.57}, "threshold_shift_V": 0.576, "largest_force_left_eV_per_angstrom": 0.257, "dopants": {"Pr": {"effective_coordination_number": 6.78, "oxygen_bond_angstrom": 2.412, "share_of_its_oxygens_on_Si": 0.14, "share_of_its_oxygens_on_Hf": 0.79}, "Zr": {"effective_coordination_number": 5.41, "oxygen_bond_angstrom": 2.097, "share_of_its_oxygens_on_Si": 0.67, "share_of_its_oxygens_on_Hf": 0.43}}, "Si_O_Si_bridges": 38, "oxygens_on_one_Si": 20, "O_O_bonds": 0}, "structure_from_the_learned_potentials": {"cell_angstrom": [10.5, 10.5, 30.0], "elements": "Si O O Si Si O O O O Si O O O Si O Si O Si O O O O Si O Si Si Si Si O O Si O O O Si Si Si Si O O O O Si O O O Si O O O O O O O O Si O O O O O O O O O Si O Si O Si O Si O O O Hf O O Hf O Hf Hf Hf O O Hf Hf O Hf O O O Hf O Hf O O O O O Hf Hf O O Hf O Hf O O O O O O Hf Hf O O Hf O O O O O Hf O Hf O O O Hf O Hf O O O Hf Hf O O Hf O O O O Pr O O O O Zr O O O O Zr Zr Zr Pr O O Zr Zr O O O O O", "tags": "01111010111010101101110001110011001101001000010100111111110111100010000121221121212121122221121111212221221111211112212212112222221221121211212111111111111111111111111", "positions_angstrom": [[6.169, 8.598, 8.836], [10.035, 9.73, 12.153], [10.034, 3.221, 9.874], [8.726, 0.101, 11.854], [9.782, 2.266, 13.478], [3.147, 6.063, 7.077], [1.143, 6.951, 11.928], [7.966, 6.501, 6.334], [5.537, 8.389, 10.33], [5.996, 8.826, 11.858], [7.672, 6.176, 18.565], [3.481, 0.656, 8.497], [7.192, 5.109, 12.111], [1.668, 5.991, 7.767], [8.177, 7.434, 11.122], [1.436, 3.488, 6.468], [4.988, 9.802, 12.725], [2.373, 1.809, 13.462], [7.749, 8.847, 9.027], [3.215, 5.483, 13.033], [4.976, 1.426, 10.48], [9.29, 8.898, 16.765], [9.06, 3.06, 6.814], [9.16, 4.525, 7.458], [2.323, 1.757, 8.684], [10.259, 4.078, 11.174], [8.458, 6.079, 11.984], [1.325, 7.72, 10.353], [2.502, 4.258, 5.455], [5.231, 5.897, 5.677], [8.873, 7.89, 9.713], [1.294, 4.366, 11.623], [0.892, 1.212, 9.206], [1.892, 6.64, 9.247], [3.909, 9.576, 13.893], [6.314, 4.664, 15.675], [6.396, 6.218, 6.821], [0.182, 8.266, 16.08], [6.425, 4.864, 7.758], [9.197, 1.808, 7.847], [9.098, 6.218, 13.465], [5.918, 7.503, 7.676], [6.14, 3.351, 7.181], [2.119, 2.193, 7.132], [5.834, 2.175, 8.251], [2.92, 2.868, 9.709], [3.899, 4.96, 6.104], [5.509, 4.679, 17.046], [10.445, 3.09, 5.873], [4.702, 3.563, 6.432], [4.342, 9.741, 15.44], [3.281, 2.342, 12.282], [10.402, 8.384, 9.94], [2.668, 0.191, 13.601], [5.85, 7.406, 12.64], [4.04, 2.719, 10.891], [9.568, 5.486, 10.957], [8.966, 0.885, 10.413], [7.493, 2.953, 6.299], [4.793, 4.11, 11.139], [1.086, 5.238, 14.191], [2.176, 8.919, 10.958], [2.11, 4.365, 16.931], [9.209, 6.753, 8.665], [0.376, 6.528, 6.846], [5.028, 0.92, 8.915], [7.331, 9.779, 11.822], [9.854, 1.72, 9.329], [5.696, 10.062, 8.415], [9.309, 6.097, 7.216], [1.32, 4.409, 7.828], [1.657, 5.558, 12.662], [7.414, 10.117, 22.727], [9.468, 1.124, 16.913], [2.161, 2.381, 24.493], [5.665, 3.753, 23.018], [9.115, 6.193, 20.654], [3.61, 8.596, 18.679], [3.916, 6.336, 24.121], [2.231, 8.73, 20.904], [2.164, 3.751, 23.02], [7.68, 7.485, 17.076], [9.164, 9.003, 23.02], [0.277, 8.646, 14.535], [5.667, 5.191, 24.544], [7.382, 2.136, 20.386], [0.344, 7.388, 20.449], [7.413, 7.591, 22.536], [0.416, 6.338, 24.121], [0.412, 7.59, 22.536], [9.164, 7.632, 24.494], [5.648, 8.713, 20.774], [2.114, 9.988, 19.326], [5.666, 10.441, 24.543], [2.172, 4.813, 19.169], [3.882, 3.474, 18.987], [5.826, 8.082, 16.994], [9.18, 3.488, 20.833], [2.162, 7.631, 24.496], [9.815, 2.981, 14.937], [2.164, 9.002, 23.022], [7.416, 6.338, 24.12], [3.909, 7.59, 22.537], [9.299, 4.161, 17.092], [0.415, 1.088, 24.118], [0.414, 10.115, 22.73], [0.435, 2.083, 20.457], [5.202, 4.783, 14.473], [3.618, 0.765, 18.747], [0.474, 3.406, 18.924], [0.411, 2.339, 22.534], [5.707, 3.528, 20.832], [5.688, 1.041, 20.49], [9.281, 4.786, 19.171], [7.5, 7.485, 20.438], [9.164, 10.441, 24.544], [3.908, 2.339, 22.534], [5.51, 4.738, 19.087], [0.416, 4.867, 22.731], [2.165, 10.44, 24.544], [0.333, 8.883, 19.078], [5.662, 2.382, 24.489], [2.136, 3.503, 20.856], [3.936, 7.331, 20.399], [2.167, 5.19, 24.545], [3.915, 1.088, 24.119], [9.162, 2.382, 24.49], [3.915, 4.866, 22.73], [5.662, 7.632, 24.492], [9.165, 3.753, 23.018], [2.129, 0.925, 20.798], [7.415, 1.089, 24.117], [3.914, 10.115, 22.73], [7.74, 8.777, 18.781], [3.858, 5.98, 18.826], [5.664, 9.003, 23.019], [3.886, 2.063, 20.41], [7.41, 2.342, 22.533], [2.17, 6.246, 20.662], [3.658, 8.24, 16.614], [9.166, 5.191, 24.544], [9.133, 8.683, 20.975], [7.416, 4.868, 22.728], [2.992, 8.272, 13.77], [5.641, 10.034, 18.717], [9.158, 0.979, 20.269], [7.409, 1.049, 18.383], [10.17, 6.691, 16.22], [9.503, 3.474, 12.462], [1.266, 9.059, 12.861], [7.036, 3.221, 15.481], [1.633, 8.694, 16.736], [7.489, 5.842, 15.664], [0.422, 5.968, 18.898], [9.326, 10.271, 18.539], [3.03, 4.794, 15.201], [8.08, 2.535, 17.023], [1.027, 2.315, 16.8], [0.716, 0.837, 18.679], [0.777, 1.685, 13.18], [5.305, 5.484, 12.516], [9.581, 5.19, 15.094], [3.508, 6.515, 15.875], [2.622, 2.648, 14.818], [8.669, 1.154, 13.133], [7.43, 3.539, 18.841], [5.76, 6.234, 20.45]]}, "structure_after_r2SCAN": {"cell_angstrom": [10.5, 10.5, 30.0], "elements": "Si O O Si Si O O O O Si O O O Si O Si O Si O O O O Si O Si Si Si Si O O Si O O O Si Si Si Si O O O O Si O O O Si O O O O O O O O Si O O O O O O O O O Si O Si O Si O Si O O O Hf O O Hf O Hf Hf Hf O O Hf Hf O Hf O O O Hf O Hf O O O O O Hf Hf O O Hf O Hf O O O O O O Hf Hf O O Hf O O O O O Hf O Hf O O O Hf O Hf O O O Hf Hf O O Hf O O O O Pr O O O O Zr O O O O Zr Zr Zr Pr O O Zr Zr O O O O O", "tags": "01111010111010101101110001110011001101001000010100111111110111100010000121221121212121122221121111212221221111211112212212112222221221121211212111111111111111111111111", "positions_angstrom": [[6.169, 8.598, 8.836], [10.051, 9.645, 12.115], [10.069, 3.224, 9.848], [8.789, 0.078, 11.852], [10.003, 2.226, 13.392], [3.147, 6.063, 7.077], [1.197, 7.017, 11.866], [7.966, 6.501, 6.334], [5.572, 8.386, 10.349], [6.073, 8.798, 11.878], [7.967, 6.288, 18.46], [3.481, 0.656, 8.497], [7.269, 5.068, 11.903], [1.668, 5.991, 7.767], [8.246, 7.461, 11.086], [1.436, 3.488, 6.468], [5.101, 9.736, 12.813], [2.532, 1.773, 13.464], [7.749, 8.847, 9.027], [3.319, 5.527, 12.93], [5.002, 1.407, 10.476], [9.697, 8.982, 16.76], [9.06, 3.06, 6.814], [9.16, 4.525, 7.458], [2.323, 1.757, 8.684], [10.368, 4.106, 11.117], [8.517, 6.07, 11.871], [1.343, 7.775, 10.311], [2.502, 4.258, 5.455], [5.231, 5.897, 5.677], [8.91, 7.927, 9.675], [1.396, 4.428, 11.559], [0.892, 1.212, 9.206], [1.892, 6.64, 9.247], [3.992, 9.434, 13.94], [6.574, 4.72, 15.449], [6.396, 6.218, 6.821], [0.418, 8.109, 16.004], [6.425, 4.864, 7.758], [9.197, 1.808, 7.847], [9.109, 6.188, 13.362], [5.918, 7.503, 7.676], [6.14, 3.351, 7.181], [2.119, 2.193, 7.132], [5.834, 2.175, 8.251], [2.926, 2.851, 9.72], [3.899, 4.96, 6.104], [6.152, 4.17, 16.918], [10.445, 3.09, 5.873], [4.702, 3.563, 6.432], [4.392, 9.445, 15.495], [3.424, 2.356, 12.299], [10.435, 8.439, 9.844], [2.854, 0.182, 13.71], [5.978, 7.352, 12.625], [4.087, 2.717, 10.861], [9.669, 5.505, 10.885], [8.992, 0.878, 10.415], [7.493, 2.953, 6.299], [4.844, 4.114, 11.014], [1.187, 5.345, 14.126], [2.196, 8.998, 10.874], [2.358, 4.566, 16.833], [9.209, 6.753, 8.665], [0.376, 6.528, 6.846], [5.028, 0.92, 8.915], [7.379, 9.79, 11.836], [9.854, 1.72, 9.329], [5.696, 10.062, 8.415], [9.309, 6.097, 7.216], [1.32, 4.409, 7.828], [1.743, 5.641, 12.588], [7.746, 10.248, 22.625], [9.557, 1.338, 16.906], [2.493, 2.513, 24.39], [5.997, 3.884, 22.915], [9.436, 6.342, 20.554], [3.891, 8.779, 18.67], [4.248, 6.468, 24.018], [2.532, 8.864, 20.828], [2.496, 3.883, 22.918], [8.019, 7.588, 16.969], [9.496, 9.134, 22.918], [0.486, 8.692, 14.512], [5.999, 5.322, 24.441], [7.673, 2.228, 20.311], [0.685, 7.562, 20.334], [7.745, 7.722, 22.434], [0.748, 6.469, 24.018], [0.743, 7.721, 22.433], [9.496, 7.764, 24.391], [5.982, 8.833, 20.676], [2.445, 10.195, 19.293], [5.998, 10.573, 24.441], [2.502, 4.975, 19.001], [4.218, 3.703, 18.896], [6.13, 8.161, 17.064], [9.552, 3.63, 20.755], [2.493, 7.763, 24.393], [10.219, 2.962, 14.812], [2.495, 9.133, 22.919], [7.748, 6.469, 24.017], [4.241, 7.721, 22.434], [9.57, 4.187, 17.016], [0.746, 1.22, 24.016], [0.746, 10.247, 22.627], [0.749, 2.253, 20.357], [5.406, 4.56, 14.311], [3.957, 0.958, 18.702], [0.807, 3.607, 18.845], [0.742, 2.471, 22.431], [6.016, 3.671, 20.704], [5.974, 1.159, 20.489], [9.614, 4.932, 19.099], [7.83, 7.628, 20.33], [9.496, 10.572, 24.441], [4.24, 2.471, 22.432], [5.894, 4.849, 18.957], [0.748, 4.998, 22.628], [2.497, 10.572, 24.442], [0.696, 9.084, 18.99], [5.994, 2.514, 24.387], [2.464, 3.651, 20.735], [4.278, 7.477, 20.287], [2.499, 5.321, 24.443], [4.247, 1.22, 24.016], [9.494, 2.514, 24.387], [4.247, 4.998, 22.628], [5.994, 7.764, 24.389], [9.497, 3.885, 22.915], [2.435, 1.088, 20.749], [7.747, 1.221, 24.014], [4.246, 10.247, 22.628], [8.069, 8.931, 18.693], [4.234, 6.224, 18.491], [5.996, 9.135, 22.917], [4.213, 2.24, 20.315], [7.742, 2.473, 22.431], [2.566, 6.38, 20.482], [4.007, 7.89, 16.756], [9.498, 5.323, 24.441], [9.468, 8.826, 20.857], [7.747, 5.0, 22.625], [3.037, 8.219, 13.57], [5.922, 10.127, 18.657], [9.465, 1.133, 20.137], [7.535, 1.257, 18.324], [10.022, 6.7, 16.07], [9.67, 3.47, 12.429], [1.372, 9.19, 12.806], [7.781, 3.66, 15.054], [1.925, 8.05, 16.636], [7.472, 6.087, 15.573], [0.734, 6.154, 18.798], [9.627, 10.403, 18.438], [3.162, 4.844, 15.039], [8.137, 2.757, 16.975], [1.095, 2.554, 16.717], [1.046, 1.013, 18.535], [0.961, 1.551, 13.027], [5.412, 5.436, 12.407], [9.55, 5.084, 14.919], [4.217, 6.31, 15.688], [2.705, 2.684, 14.79], [8.834, 1.149, 13.12], [7.799, 3.709, 18.857], [6.058, 6.354, 20.302]]}, "notes_on_the_results": {"known_limit": "Where our DFT code holds a lanthanide's 4f shell in the core, it uses pslibrary's PAW files with an added f projector. That projector was set by agreement with VASP, so a repeat in VASP isn't wholly independent. "}, "run_times": ["melt and quench of 2 cells with the learned potential PET-MAD, 64 runs (167 atoms): 2,138 to 7,939 s each on 4 vCPUs (AMD EPYC, Intel Xeon).", "r²SCAN relaxation in our DFT code, 128 runs (167 atoms): 136 to 1,283 s each on 16 vCPUs (AMD EPYC, Intel Xeon).", "HSE06 single point in our DFT code, 4 runs (167 atoms): 531 to 1,352 s each on 16 vCPUs (AMD EPYC, Intel Xeon)."]}